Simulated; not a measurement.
{"formula": "MgPd7Se2", "space_group": "I4/mmm", "property": "plasma frequency and Fermi velocity", "method": {"name": "r²SCAN", "program": "The DFT code and BoltzTraP2 26.3.1", "known_error": "In our tests on 28 metals, its plasma frequencies missed the measured ones by 13% in the median and were mostly too high, most of all in the magnets Fe and FeSn, at 1.7 and 2.6 times the measured."}, "notes": ["BoltzTraP2 interpolated the bands from 918 irreducible k-points. The sums over the Fermi surface are at 300 K, without spin–orbit coupling. The plasma frequency is Drude's, unscreened. All electrons are taken to have one mean free path λ, which isn't calculated. Correlations that make electrons heavier are left out."], "structure": {"cell": {"a": 4.007, "c": 20.647}, "sites": [["Mg", "2a", 0, 0, 0], ["Pd", "2b", 0, 0, 0.5], ["Pd", "4d", 0, 0.5, 0.25], ["Pd", "8g", 0, 0.5, 0.094], ["Se", "4e", 0, 0, 0.3315]], "relaxed_in": "r²SCAN", "starting_structure": "a calculated one from the Alexandria database"}, "values": {"plasma_frequency_eV": 3.83, "rms_fermi_velocity_1e5_m_per_s": 3.58, "resistivity_times_mean_free_path_1e-16_ohm_m2": 14.2, "lowest_plasma_frequency_eV": 3.67, "highest_plasma_frequency_eV": 4.13, "resistivity_times_mean_free_path_along_best_axis_1e-16_ohm_m2": 13.7, "resistivity_times_mean_free_path_along_worst_axis_1e-16_ohm_m2": 15.1}, "ground_state": {"method": "r²SCAN", "program": "dft", "energy_above_hull_meV_per_atom": 68, "magnetic_order": "none"}, "notes_on_the_results": {"notes": ["The plasma frequency is 3.67 eV in the ab plane and 4.13 along c, with a root mean square of 3.83. On their own k-mesh, these sums have 0.73 states per eV and atom at the Fermi level.", "The resistivity times λ is 13.7 × 10⁻¹⁶ Ω m² in the ab plane and 15.1 along c, with a harmonic mean of 14.2."]}, "run_times": {"this_property": ["r²SCAN single point with band energies (10 atoms, 256 k-points, bands at 60 k-points): 22 s on 4 vCPUs (Intel Xeon).", "r²SCAN single point with band energies, 6 runs (10 atoms, 256 k-points): from 10 s (bands at 302 k-points) to 46 s (bands at 918 k-points) on 16 vCPUs, summing to 2.4 min.", "BoltzTraP2, band interpolation and Boltzmann transport, 4 runs (10 atoms, 7 bands): from 3 s (60 irreducible k-points) to 9 s (918 irreducible k-points) on 4 vCPUs (AMD EPYC), summing to 21 s.", "Together these used 41 vCPU-minutes."]}}